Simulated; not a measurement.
{"formula": "Dy2OS2", "space_group": "Pnma", "property": "point defect", "of": {"defect": "O on S's site", "site": ["S", "4c", 0.4004, 0.25, 0.0133]}, "method": {"name": "r²SCAN supercell at one k-point, searched from several starting structures in PBEsol, relaxed in VASP, given its energies by single points in our DFT code, corrected for its size, and set against HSE06's band edges", "program": "VASP 6.6.1 for the supercells' structures, with our DFT code for their energies, our DFT code for the band edges and the permittivity, and pydefect 0.10.1 for the correction", "known_error": "This sort of defect wasn't checked systematically, but donors' levels deeper than 0.1 eV were 0.4 eV from measured ones on average, and anion vacancies' 0.6 eV, and localised holes were up to 0.8 eV too deep; formation energies were 0.5 eV off for Schottky and Frenkel pairs, nearly all in halides, and a like calculation of neutral oxygen vacancies was 0.8 eV off. All those tests but the oxygen vacancies' had VASP's energies for the supercells, and not our DFT code's. The cells weren't relaxed again in our DFT code, which would usually change the energies only slightly. A capture's relaxation and emission peak are more sensitive to that."}, "notes": ["Aligned by the mean electrostatic potential, HSE06's valence-band top lies 0.41 eV below r²SCAN's, and its conduction-band bottom 0.14 eV above r²SCAN's, whose gap is 2.58 eV with the supercell's settings. The 4f electrons of Dy are held in the core, so any band edge, level or trapping that they would bring is left out. Unless it is said below, a deep level stays put while those edges move, so its depth changes by that edge's shift.", "O₂ is taken as no richer than at 1000 K and 1 bar, and all else is at 0 K.", "An electron that might trap itself beside it wasn't sought. Only the nearest neighbours are listed, so longer bonds may be left out. HSE06 often makes so wide a gap too narrow, by a few tenths of an eV or, in the widest, by over 2 eV, so levels may lie further from one edge or both than is given, and one just inside the true gap may be missed. The edges' error also passes into the formation energies of charged states, and of those with a shallow or localised carrier.", "The remaining notes are on the crystal's structure and ground state.", "Dy is calculated as trivalent, with its 4f electrons held in the core, so their moment and levels are left out. Its PAW file is pslibrary's, regenerated with an added f projector that was set by agreement with VASP.", "The gap in r²SCAN is usually too narrow, but the 4f levels that are left out, above all Pr's and Tb's, can really lie inside a wide gap, and make the real one narrower still."], "caution": "Some of these results are doubtful; see the notes after them.", "structure": {"cell": {"a": 15.536, "b": 3.796, "c": 6.727}, "sites": [["Dy", "4c", 0.0408, 0.25, 0.2054], ["Dy", "4c", 0.1645, 0.25, 0.7557], ["O", "4c", 0.0307, 0.25, 0.8689], ["S", "4c", 0.3187, 0.25, 0.5454], ["S", "4c", 0.4004, 0.25, 0.0133]], "relaxed_in": "r²SCAN", "starting_structure": "a measured one from the Crystallography Open Database"}, "values": {"host_band_gap_eV": 3.13, "stable_charges": [1, 0], "transition_levels": [{"charges": "+1/0", "above_valence_band_eV": 0.23, "below_conduction_band_eV": 2.9, "kind": "hole localised at the defect"}], "formation_energy_with_fermi_level_at_valence_band_top_eV": {"+1": 1.01, "0": 1.24}, "formation_energy_with_fermi_level_in_mid_gap_eV": 1.24, "growth_for_these_energies": {"favours_the_defect": "most", "chemical_potentials_from_elements_at_0_K_eV": {"O": -2.87, "S": 0.0}, "in_equilibrium_with": ["the phases into which the crystal would decompose, in its place", "solid Dy₂O₂S from the Materials Project", "solid Dy₂S₃ (structure by analogy)"]}, "unpaired_electrons": {"+1": 1, "0": 0}, "capture_of_a_carrier": {"charge_before": 1, "captures": "electron", "zero_phonon_line_eV": 2.9, "relaxation_energy_eV": 0.77, "mean_phonon_energy_meV": 33, "huang_rhys_factor": 23.8, "classical_barrier_to_nonradiative_capture_eV": 1.46, "emission_peak_if_radiative_eV": 2.13, "emission_width_at_300_K_eV": 0.5}}, "ground_state": {"method": "r²SCAN", "program": "our DFT code", "energy_above_hull_meV_per_atom": 12, "magnetic_order_without_4f_moments": "none"}, "notes_on_the_results": {"notes": ["Charges from +2 to −2 were calculated, in a supercell of 80 atoms whose images lie 10.1 Å apart. There, at one mean-value k-point, away from Γ, VASP relaxed 17 defect structures with PBEsol, and then, with r²SCAN, the best at each charge that the defect held. A relaxation stops, often at its first step in the second functional, once it is predicted to gain under 4 meV more in the first or 8 meV in the second, and that gain is counted. One that runs out of steps may have up to 50 meV left. The size correction (after Kumagai and Oba) uses a static permittivity of 15.3 to 18.1 by axis. Of two sites it is on the one that is lowest at a charge of 0, by 0.16 eV in PBEsol. Its other charges were started only there, and on another site its levels may differ.", "The formation energies and levels are from single points in our DFT code with r²SCAN, at the same k-point, on the structures that VASP relaxed: the perfect cell's and the defect's at charges of +2 and 0, and also as the trapped hole distorts it. The elements' energies are our DFT code's too, as the chemical potentials are. The structures, the spins, the orbitals that decide which states count and the relaxation that follows a capture are VASP's. So are r²SCAN's own gap and band edges above. Our DFT code holds the 4f electrons of Dy in the core too, with an f projector that was set by agreement with VASP.", "At the level (+1/0) the hole is localised on a pair of S that were 3.40 Å apart. Its energy is taken from the orbital that it empties, in the distorted cell with that orbital filled, since r²SCAN would spread it out, and moves with the valence-band top from r²SCAN to HSE06.", "At a charge of 0, it has 3 Dy at 2.17 to 2.31 Å and 2 O at 2.80 Å, where S had 5 Dy at 2.70 to 2.95 Å and 3 O at 3.24 to 3.27 Å (of which 2 Dy are now 3.54 Å away and 1 O is now 3.79 Å away), and lies 0.7 Å off the site. At a charge of +1 the defect has the localised hole. It is shared by two S, which close from 3.40 to 2.99 Å and hold 38% and 27% of its orbital.", "These energies put the crystal 12 meV per atom above its competing phases of other formulas, which is within the functional's error, so it is taken as level with them, which narrows the chemical potentials' range or fixes them.", "At a charge of +1 the defect can capture an electron from the conduction-band bottom, which frees 2.90 eV. The atoms then move, by 3.4 amu^½ Å in mass-weighted distance, and give 0.77 eV to phonons, so the emission peaks at 2.13 eV. Of that relaxation, 0.17 eV is the correction for the cell's size, mostly for the ions' polarisation beyond it. The motion and its forces are only those within the cell. By the forces that set off that motion, the phonons' mean energy is 33 meV, and so the Huang–Rhys factor is 24. That makes the band 0.37 eV wide at half its height in the cold, and 0.50 eV at 300 K. The two states' parabolas cross 1.5 eV up, which is the classical barrier to capture without light. Any error in HSE06's gap passes into these energies. Stiff modes rule the phonons' mean energy, so the Huang–Rhys factor is a lower bound. In our tests in GaN, this method's emission peaks were 0.15 to 0.9 eV too low.", "With the Fermi level at the valence-band top, the formation energy is 3.31 eV at a charge of +2. By these runs that charge is never stable, and in a larger cell the defect may not keep it.", "Another form of this crystal is 3 meV per atom lower, so this one may be unstable to a distortion that this supercell can't hold."]}, "run_times": {"this_property": ["Our DFT code, r²SCAN single point (20 atoms, 24 k-points): 19 s on 4 vCPUs (Intel Xeon).", "Our DFT code, HSE06 single point (20 atoms, 24 k-points): 2.0 min on 16 vCPUs (AMD EPYC).", "Our DFT code, r²SCAN single point with band energies (20 atoms, 64 k-points, bands at 4 k-points): 28 s on 4 vCPUs (Intel Xeon).", "Our DFT code, r²SCAN DFPT Γ-point phonons, permittivity and Born charges with their ground state (20 atoms, 40 k-points, 384-point k-mesh for the field's response in a reduced basis): 12 min on 16 vCPUs (AMD EPYC).", "pydefect, finite-size charge corrections, 22 runs: 1 to 5 s each on 4 vCPUs, summing to 50 s.", "Our DFT code, r²SCAN single point, 4 runs (80 atoms, 1 k-point): from 15 s (charged cell) to 30 s on 16 vCPUs (Intel Xeon), summing to 79 s.", "Our DFT code, r²SCAN single point with band energies (20 atoms, 64 k-points, bands at 14 k-points): 18 s on 16 vCPUs (Intel Xeon).", "Its runs, timed or not, include those on the perfect crystal, and any on an element, but not those behind its hull of competing phases."]}}